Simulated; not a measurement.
{"fragment": "IrF6", "formula": "IrF6", "covered_by": "F*, 6 in the cell, or 5.8 a nm²", "face": "Ir(111)", "about": "Part of a network of reactions for the thermal atomic layer deposition of Ir on itself. The slab was cut from the crystal at rev-vdW-DF2's lattice (a = 3.859 Å), and is 11.1 Å thick, with its lowest 67% of atoms held. In rev-vdW-DF2's tests of this slab with Cl, CO and an adatom, a finer k-mesh than the energies' moved an energy of adsorption by up to 0.02 eV (1.0%), a wider cell (where the site was the same) by 0.05 eV (2.3%), and more held layers by 0.06 eV (2.9%), where the percentages are of those energies' mean size.", "method": "Plane-wave PAW DFT in our DFT code. rev-vdW-DF2 made the structures and vibrations, from starts that learned potentials proposed, and r²SCAN+rVV10, optB88-vdW and RPBE are single points on those structures. optB88-vdW is close kin to rev-vdW-DF2, so their agreement shows little. RPBE has no dispersion, so it binds large fragments too weakly, to the slab and to each other. A star marks what is adsorbed. Energies are electronic, with no zero-point energy unless they say so. PET-MAD ran with D3 dispersion. The slab is Ir96, with its lowest 64 atoms held, in a cell of 1.03 nm² by 27.5 Å, with a dipole correction. Its k-mesh is 2×2 shifted for structures and 3×3 shifted for energies, which are extrapolated from a Gaussian smearing of 0.2 eV. Each energy had a search for lower electronic states. rev-vdW-DF2's also tested for a magnet, and the other methods have spin only where it found one. In a bond or a structure the slab's atoms are marked (s) and the layer's (l), and z is from the slab's highest atom under the layer alone. Atoms count as bonded within 1.22 times the sum of their covalent radii plus 0.1 Å, and hollows of different stacking aren't told apart. Wavenumbers are with the slab held still, so by the reduced mass the stretch of a bond to one of its atoms is too low, by up to about half where that atom is much the lighter. The layer is held still too, so the stretch of a heavy atom's bond to one of its light atoms can be several times too low. The layer's copies are spectators, and whatever the equation names is added to them. Every structure has that same count, which stay whole on the slab but are arranged anew, and its energy is taken against the layer alone, as its own search arranged it, which needn't be the lowest way. What is added can squeeze the spectators into the rest of a small cell, which can cost more than on a wide face at this coverage. Only a metal atom that is added, bare or in a complex, may bond to spectators, and not if one of its ligands is their like. Any other bond to one counts as another species, and so as another step. Whether such a layer would form, or last at a process's temperature, isn't tested here.", "the_layer_alone_in_rev-vdW-DF2": {"copies_by_their_bonds": {"F to 1 Ir": 6}}, "known_errors": ["Against 9 binding energies of H, O and small molecules on Ru, Rh and Ir, derived from measurements, the mean absolute error was 0.33 eV (29% of the mean size) in rev-vdW-DF2, 0.49 (43%) in r²SCAN+rVV10, 0.33 (29%) in optB88-vdW and 0.29 (25%) in RPBE. In rev-vdW-DF2, all of them were too strong. RPBE's error is mostly that of NH₃ and two alkanes, which it binds too weakly or not at all. In rev-vdW-DF2, 7 differences between them of over 0.2 eV (0.61 on average) were 25% off, and 100% had the right sign. So rev-vdW-DF2 missed our pass mark (0.2 eV and 25%, with differences under 50% off and 85% right in sign). Trends between faces are barely tested. No measured case had a halogen, a precursor or a large ligand, or was on Mo or a compound.", "In all 26 whole reactions that were checked against tabulated enthalpies (of metal halides, carbonyls and RuO₄), all four methods put the way from the gaseous precursor to the film too far uphill, by a mean 1.6 to 1.9 eV a molecule (47% to 57% of the mean size). Their spread doesn't show this error, and how it's shared among the steps is unknown.", "That check is of clean faces. Among spectators only two values were checked, water's binding among O on Ru and CO's barrier to burning among O on Rh (with 0.44 of a layer, against the measured 0.5), and the mean absolute error was 0.18 eV (20% of the mean size) in rev-vdW-DF2, 0.33 (37%) in r²SCAN+rVV10, 0.18 (21%) in optB88-vdW and 0.27 (30%) in RPBE. These are too few for a pass.", "A lower arrangement may exist. A fragment that is no step's reactant has seldom had such a start.", "Of 161 random states and tops on covered faces, a search twice as long from another seed found one lower by over 0.1 eV for 29 (18%), by 1.12 eV at most, and only a higher one for 25. It found one for 1 of the 2 that had none.", "In 14 random cases with no spin in the narrower cells, VASP's r²SCAN+rVV10 gave the saddles' heights over their two ends within 0.008 eV of this program's on average (1.0% of their mean size), and 0.04 eV at worst."], "search": "The learned potential PET-MAD relaxed 56 starts, and then 72 changes to the lowest. The starts brought the free molecule down onto the layer or into a hole in it, or took its poses from the clean face, so a lower form may lie behind a barrier. One more had DFT's state on the clean face, held while the spectators settled. Another learned potential relaxed the lowest again. DFT relaxed 6 of the proposed structures.", "reaction": "IrF6(g) → IrF6*", "its_energy_eV": {"covered": {"rev-vdW-DF2": -2.22, "r²SCAN+rVV10": -2.86, "optB88-vdW": -2.4, "RPBE": -0.77, "range": "2.09 eV, 101% of their mean size (0.64 eV without RPBE)", "signs": "agree"}, "clean": {"rev-vdW-DF2": -2.34, "r²SCAN+rVV10": -2.91, "optB88-vdW": -2.52, "RPBE": -1.21}}, "rise_from_the_clean_face_eV": {"rev-vdW-DF2": 0.12, "r²SCAN+rVV10": 0.05, "optB88-vdW": 0.13, "RPBE": 0.44, "range": "0.39 eV, 211% of their mean size (0.08 eV without RPBE)", "signs": "agree"}, "entrance": "PET-MAD pressed the molecule through the layer onto the slab and lifted it off in several ways, and DFT relaxed only the highest point of the lowest one or two, with the height of its centre held and springs that keep its bonds from stretching far, which can raise it. A point whose layer then moved by over 0.8 Å is passed over, so the easiest way in may be lower. It lay 3.5 Å from the slab, and at -0.54 eV against the free molecule in rev-vdW-DF2. So no clear barrier over the gas was seen, but the potential may hide one further in.", "in_rev-vdW-DF2": {"bonded": "F to 1 Ir (×3)", "bonded_on_the_clean_face": "F to 1 Ir (×3)", "bonds_to_the_slab_Å": {"F3–Ir(s)": [2.11], "F4–Ir(s)": [2.11], "F6–Ir(s)": [2.11]}, "own_bonds_Å": {"Ir1–F2": 1.86, "Ir1–F3": 2.0, "Ir1–F4": 2.0, "Ir1–F5": 1.88, "Ir1–F6": 2.01, "Ir1–F7": 1.87}, "bader_charge_e": -0.82, "bader_charges_e": {"Ir1": 2.21, "F2": -0.44, "F3": -0.56, "F4": -0.56, "F5": -0.47, "F6": -0.56, "F7": -0.44}, "work_function_eV": {"the_layer_alone": 7.3, "with_it": 7.97}, "moment_of_the_cell_μB": 1.46, "wavenumbers_cm-1": "43 49 85 90 121 137 187 187 196 220 225 236 323 332 335 433 446 454 623 627 662", "to_the_nearest_spectators_Å": ["F3–F(l) 2.70", "F4–F(l) 2.70", "F6–F(l) 2.72"], "structure_Å": "Ir1 0.00 0.00 3.27; F2 1.33 -0.77 4.32; F3 -1.36 0.84 2.08; F4 1.36 0.85 2.08; F5 0.00 1.57 4.30; F6 0.00 -1.62 2.09; F7 -1.33 -0.77 4.32; Ir(s) -1.36 0.81 -0.03; Ir(s) 1.34 0.82 -0.03; Ir(s) 0.00 -1.61 -0.02; F(l) -4.06 0.82 1.88; F(l) 4.05 0.83 1.88; F(l) 2.72 -1.68 1.90"}, "run_times": ["a search for a fragment's layers with the learned potential PET-MAD (118 atoms): 2,085 s on 16 vCPUs (AMD EPYC).", "anneals by molecular dynamics, and relaxations with a learned potential, and not DFT (102 atoms): 126 s on one shared H100.", "relaxations with a learned potential, and not DFT, 2 runs (102 to 109 atoms): 1 s each on one shared H100.", "rev-vdW-DF2 relaxation of a slab in our DFT code, 10 runs (102 to 109 atoms): 67 to 337 s each on 16 vCPUs (AMD EPYC).", "rev-vdW-DF2 single point on a slab in our DFT code, with a search for lower electronic states, 4 runs (102 atoms): 48 to 1,426 s each on 16 vCPUs (AMD EPYC, Intel Xeon).", "a search for a fragment's poses with the learned potential PET-MAD (103 atoms): 430 s on 16 vCPUs (AMD EPYC).", "a search for a fragment's poses among spectators with the learned potential PET-MAD (109 atoms): 1,093 s on 16 vCPUs (Intel Xeon).", "a search for spectators' places around a held fragment with the learned potential PET-MAD (109 atoms): 90 s on 16 vCPUs (AMD EPYC).", "r²SCAN+rVV10 single point on a slab in our DFT code, with a search for lower electronic states, 2 runs (102 atoms): 216 to 373 s each on 16 vCPUs (AMD EPYC, Intel Xeon).", "optB88-vdW single point on a slab in our DFT code, with a search for lower electronic states, 2 runs (102 atoms): 61 to 95 s each on 16 vCPUs (AMD EPYC).", "RPBE single point on a slab in our DFT code, with a search for lower electronic states, 2 runs (102 atoms): 48 to 276 s each on 16 vCPUs (AMD EPYC, Intel Xeon).", "rev-vdW-DF2 single point on a slab in our DFT code, with a search for lower electronic states, 2 runs (109 atoms): 666 to 796 s each on 32 vCPUs (Intel Xeon).", "rev-vdW-DF2 force constants of an adsorbate by finite differences in our DFT code, 2 runs (109 atoms): 3,126 to 3,507 s each on 16 vCPUs (Intel Xeon).", "r²SCAN+rVV10 single point on a slab in our DFT code, with a search for lower electronic states, 2 runs (109 atoms): 1,028 to 1,243 s each on 32 vCPUs (AMD EPYC, Intel Xeon).", "optB88-vdW single point on a slab in our DFT code, with a search for lower electronic states, 2 runs (109 atoms): 267 to 273 s each on 32 vCPUs (AMD EPYC).", "RPBE single point on a slab in our DFT code, with a search for lower electronic states, 2 runs (109 atoms): 233 to 250 s each on 32 vCPUs (AMD EPYC).", "rev-vdW-DF2 relaxation with a molecule's height held in our DFT code, with the learned potential PET-MAD choosing the steps, 2 runs (109 atoms): 361 to 451 s each on 16 vCPUs (AMD EPYC)."]}